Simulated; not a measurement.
{"formula": "Ni9AlB8", "space_group": "Cmcm", "property": "surface energy and work function", "of": {"face": "(0 0 1)", "terminations": ["Ni2B, with Ni at 0.39 Å beneath it as cut", "Ni2AlB2, with Ni2B at 1.43 Å beneath it as cut"]}, "method": {"name": "r²SCAN on a slab", "program": "dft", "known_error": "In our r²SCAN tests, work functions were 0.2 eV too low on average and up to 0.7 (37 faces of 16 crystals), and five elements' mean surface energies within 21% of measurement; compounds' are untested."}, "notes": ["The slab has no spin, so any moment that Ni would take up at the face is left out.", "The surface stress is rough: in our test on one face of a metal, it went from 0.8 to 1.9 N/m with the mesh and the thickness.", "The slab's two sides differ, so its energy and stress are their means, and any pair of numbers is in the order of the terminations.", "The slab is bare and stoichiometric. A learned potential (PET-OMat) chose its cut and starting positions, from which r²SCAN relaxed it, with its middle held. A reconstruction may have been missed, and no other thickness was tried."], "values": {"mean_surface_energy_J_per_m2": 2.19, "work_function_eV": [5.17, 4.98], "mean_tensile_surface_stress_averaged_over_directions_N_per_m": 2.8, "outer_atoms_move_out_from_slab_middle_A": [{"B": -0.08, "Ni": -0.17}, {"Ni": -0.1, "Al": -0.08, "B": {"least": -0.09, "greatest": 0.05}}]}, "structure": {"cell": {"a": 7.082, "b": 8.021, "c": 10.686}, "sites": [["Ni", "4a", 0, 0, 0], ["Ni", "8f", 0, 0.2902, 0.0802], ["Ni", "8g", 0.2222, 0.8284, 0.25], ["Ni", "16h", 0.1916, 0.4302, 0.6148], ["Al", "4c", 0, 0.0887, 0.25], ["B", "4c", 0, 0.4309, 0.25], ["B", "4c", 0, 0.647, 0.25], ["B", "8f", 0, 0.2192, 0.6199], ["B", "16h", 0.2123, 0.1701, 0.5514]], "relaxed_in": "r²SCAN", "starting_structure": "a calculated one from the Materials Project", "slab": {"atoms": 36, "thickness_A": 10.7, "surface_cell": {"a": 5.35, "b": 5.35, "gamma": 97.1}}}, "ground_state": {"method": "r²SCAN", "program": "dft", "energy_above_hull_meV_per_atom": 21, "magnetic_order": "none"}, "notes_on_the_results": {"notes": ["The cut breaks 31.7 Ni–B (2.08 to 2.27 Å), 21.1 Ni–Ni (2.49 to 2.69 Å), 14.1 Ni–Al (2.43 to 2.76 Å) and 3.5 B–B (1.76 Å) bonds per nm², besides 3.5 Al–B (2.83 Å) contacts, for the two new faces together.", "Another cut of this face gives 2.22 J/m²."]}, "run_times": {"this_property": ["The learned potential PET-OMat, first guess at the structure, which DFT may not use (36 atoms): 8 s on 4 vCPUs (Intel Xeon).", "The learned potential PET-OMat, screening and relaxations of candidate slabs, 5 runs: from 73 s (at most 112 atoms, 1 face) to 3.5 min (at most 112 atoms, 7 faces) on 16 vCPUs (AMD EPYC), summing to 11 min.", "r²SCAN relaxation in a fixed cell, 5 runs (cell with vacuum): from 67 s (36 atoms, 49 k-points, 6 steps) to 12 min (108 atoms, 28 k-points, 7 steps) on 16 vCPUs (Intel Xeon), summing to 26 min.", "r²SCAN single point, 9 runs: from 77 s (36 atoms, 847 k-points) to 12 min (108 atoms, 55 k-points, cell with vacuum) on 16 vCPUs (Intel Xeon), summing to 41 min.", "Together these used 21 vCPU-hours.", "These runs were for 5 cuts of its faces together."]}}